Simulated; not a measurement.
{"material": "Y₅Ge₃ on GaAs(001)", "family": "metallic compounds on III–V and II–VI semiconductors", "design": {"semiconductor": "GaAs", "face": "(001)", "contact": "Y5Ge3"}, "name": "Y₅Ge₃ on GaAs(001)", "semiconductor": "GaAs", "semiconductor_face": "(001)", "contact": "Y5Ge3", "contact_structure": "Mn₅Si₃ type", "contact_space_group": "P6_3/mcm", "spin": "none, so any magnetic order is left out", "terminating_element": null, "segregated_element": null, "method": "Periodic cells of alternating semiconductor and contact, each with two interfaces and its own orientation of the contact, which takes the strain. The learned potential PET-MAD chose each cell's endings and arrangement. Our DFT code then relaxed all but the semiconductor's middle in r²SCAN (PAW, 480 eV). A barrier joins r²SCAN's Fermi level to the bulk's HSE06 band edges through the electrostatic potential in that middle, with spin–orbit coupling in the valence edge. It and the interface energy are means of the cell's two interfaces. The interface energy is against the bulk semiconductor and the strained contact, whose strain energy is the learned potential's, at the chemical potentials given, which are in the middle of any range that is left free, and against the pure element for any added atoms. That with no reservoir has each cell at the potentials that favour it least, of those that the two crystals allow. A relaxation has settled once its forces are under 0.12 eV/Å and the next step promises under 0.03 eV, or once they are under 0.35 eV/Å and two steps have gained under 0.03 eV.", "check_against_measurements": {"summary": "This method failed its comparison with measurements on such contacts. Against 47 published barriers of cleanly laid contacts on III–V crystals, nearly all pure metals and two on an antimony-covered face, it was 0.30 eV off (root mean square), and 0.19 eV too low on average. The difference between two contacts on one crystal was 0.22 eV off, which is worse than the 0.17 eV of predicting none, though the difference between two semiconductors under one metal did beat that. These compounds, the ordered alloys and interface energies are unchecked. So these values are this method's, and aren't known to be a real contact's.", "properties": {}}, "notes": ["arsenic's chemical potential is against its layers as r²SCAN relaxed them, which lie much further apart than in grey arsenic", "every interface is clean and at 0 K; the search lets the outer 3 to 4 Å of each crystal mix, which for a reactive metal can take up most or all of the contact, as that may be only 11 Å thick", "the search is short and can miss the lowest arrangement, and the barriers have no image lowering or band bending", "the k-mesh is shifted to leave out the zone's centre, so states at a band's very edge aren't sampled; a negative barrier means that the Fermi level lies in the band, and its size is rough", "VASP supplied the band edges' small steps from the k-mesh to the true extrema, and the spin–orbit shift"], "caution": "Some of these results are doubtful; see the notes after them.", "electron_barrier_eV": 0.29, "hole_barrier_eV": 0.93, "hse06_band_gap_eV": 1.23, "interface_energy_J_per_m2": -0.69, "interface_energy_with_no_reservoir_J_per_m2": 0.57, "values_are": "means over the cells", "cells_without_a_result": 0, "barrier_standard_error_eV": 0.14, "barrier_standard_error_is": "from the 0.14 eV by which such a contact's cells usually scatter", "chemical_potentials_against_the_elements_eV": {"Ga": -0.45, "As": -0.45, "Y": -0.76, "Ge": -1.27}, "cells": [{"contact_face": "(10-10)", "contact_strains_percent": [-5.6, -6.6], "area_angstrom2": 96.5, "formula": "As54Ga48Ge16Y43", "electron_barrier_eV": 0.29, "hole_barrier_eV": 0.93, "interface_energy_J_per_m2": -0.69, "k_mesh": [4, 2, 1], "largest_force_eV_per_angstrom": 0.097, "relaxation_settled": true, "thickest_mixed_layer_angstrom": 3.3, "contact_atoms": 59, "contact_atoms_over_3.6_angstrom_from_the_semiconductors": 30, "structure_from_the_learned_potential": {"lattice_angstrom": [[8.019, 0.0, 0.0], [0.0, 12.029, 0.0], [-0.755, 1.06, 39.326]], "species": ["Ge", "Ge", "Y", "Ge", "Y", "Y", "Y", "Ge", "Y", "As", "Y", "Y", "Y", "Y", "Y", "As", "As", "As", "As", "Ga", "Y", "As", "Y", "Ga", "Ga", "Ga", "Ga", "Y", "Ga", "As", "As", "As", "As", "As", "As", "Ga", "Ga", "Ga", "Ga", "Ga", "Ga", "As", "As", "As", "As", "As", "As", "Ga", "Ga", "Ga", "Ga", "Ga", "Ga", "As", "As", "As", "As", "As", "As", "Ga", "Ga", "Ga", "Ga", "Ga", "Ga", "As", "As", "As", "As", "As", "As", "Ga", "Ga", "Ga", "Ga", "Ga", "Ga", "As", "As", "As", "As", "As", "As", "Ga", "Ga", "Ga", "Ga", "Ga", "Ga", "As", "As", "As", "As", "As", "As", "Ga", "Ga", "Ga", "Ga", "Ga", "Ga", "As", "As", "As", "As", "As", "As", "Ga", "Ga", "Ga", "Ga", "Ga", "Y", "Y", "Y", "As", "Y", "Ga", "As", "As", "As", "As", "Y", "Y", "As", "Y", "Y", "Y", "Y", "Ge", "Ge", "Y", "Y", "Y", "Ge", "Y", "Ge", "Y", "Y", "Y", "Y", "Y", "Y", "Y", "Y", "Ge", "Ge", "Ge", "Ge", "Ge", "Ge", "Ge", "Ge", "Y", "Y", "Y", "Y", "Y", "Y", "Y", "Y"], "cartesian_positions_angstrom": [[1.335, 2.919, -15.825], [3.174, 0.053, -15.649], [0.274, 0.08, -15.58], [3.307, 6.135, -15.506], [4.327, 9.072, -15.5], [0.389, 5.893, -15.333], [4.145, 3.093, -15.282], [1.297, 9.073, -15.2], [5.33, 0.222, -13.753], [2.6, 4.834, -13.44], [5.442, 6.015, -13.367], [0.625, 2.846, -13.078], [2.391, 11.043, -12.961], [7.399, 9.305, -12.802], [2.383, 7.561, -12.794], [5.742, 3.131, -12.84], [4.665, 9.419, -12.801], [7.888, 0.102, -12.71], [7.861, 6.539, -11.73], [3.772, 1.256, -11.499], [3.815, 4.105, -10.877], [4.087, 6.897, -10.728], [6.608, 1.619, -10.511], [1.305, 9.848, -10.28], [1.596, 2.053, -10.31], [1.759, 6.192, -9.879], [6.28, 6.14, -9.817], [4.168, 9.768, -9.972], [6.922, 9.878, -9.876], [1.963, 11.987, -8.819], [6.04, 3.914, -8.735], [1.956, 4.008, -8.623], [6.004, 11.855, -8.515], [1.927, 8.141, -8.443], [6.116, 8.039, -8.32], [4.044, 4.027, -7.197], [0.048, 11.973, -7.16], [3.933, 12.012, -7.164], [7.976, 3.996, -7.136], [3.992, 8.0, -7.015], [0.045, 8.085, -6.893], [4.001, 2.008, -5.758], [4.011, 5.973, -5.69], [3.984, 10.043, -5.676], [8.026, 1.981, -5.733], [8.025, 5.978, -5.671], [8.038, 10.092, -5.604], [6.015, 10.024, -4.253], [6.015, 2.005, -4.253], [6.015, 6.015, -4.253], [2.005, 10.024, -4.253], [2.005, 2.005, -4.253], [2.005, 6.015, -4.253], [6.015, 0.0, -2.835], [6.015, 4.01, -2.835], [6.015, 8.019, -2.835], [2.005, 12.029, -2.835], [2.005, 4.01, -2.835], [2.005, 8.019, -2.835], [0.0, 8.019, -1.418], [0.0, 0.0, -1.418], [0.0, 4.01, -1.418], [4.01, 8.019, -1.418], [4.01, 0.0, -1.418], [4.01, 4.01, -1.418], [0.0, 10.024, 0.0], [0.0, 2.005, 0.0], [0.0, 6.015, 0.0], [4.01, 10.024, 0.0], [4.01, 2.005, 0.0], [4.01, 6.015, 0.0], [2.005, 6.015, 1.418], [2.005, 10.024, 1.418], [2.005, 2.005, 1.418], [6.015, 6.015, 1.418], [6.015, 10.024, 1.418], [6.015, 2.005, 1.418], [2.005, 8.019, 2.835], [2.005, 12.029, 2.835], [2.005, 4.01, 2.835], [6.015, 8.019, 2.835], [6.015, 12.029, 2.835], [6.015, 4.01, 2.835], [4.01, 4.01, 4.253], [4.01, 8.019, 4.253], [4.01, 0.0, 4.253], [8.019, 4.01, 4.253], [8.019, 8.019, 4.253], [8.019, 0.0, 4.253], [3.895, 6.019, 5.716], [3.965, 10.016, 5.668], [4.073, 2.006, 5.674], [7.99, 6.04, 5.76], [8.038, 10.01, 5.667], [8.099, 2.005, 5.618], [6.139, 1.931, 7.009], [5.994, 9.958, 6.995], [2.053, 2.065, 7.053], [1.945, 6.109, 7.283], [5.896, 6.009, 7.081], [1.991, 10.075, 7.144], [6.188, 3.935, 8.397], [6.125, 11.932, 8.392], [5.98, 8.003, 8.476], [2.005, 0.095, 8.534], [2.104, 3.974, 8.686], [1.939, 8.323, 8.967], [4.478, 2.952, 9.721], [4.241, 0.087, 9.898], [7.956, 11.59, 10.023], [4.292, 9.029, 9.964], [7.893, 3.965, 10.134], [7.409, 8.634, 10.734], [2.454, 6.151, 10.759], [2.212, 1.918, 10.941], [7.484, 1.653, 11.456], [2.227, 10.342, 11.554], [7.69, 5.934, 11.622], [3.92, 4.117, 11.961], [3.294, 7.949, 13.112], [7.833, 9.952, 13.329], [3.18, 0.586, 13.355], [5.545, 2.38, 13.471], [5.356, 5.956, 13.566], [7.77, 4.415, 13.554], [4.984, 10.281, 13.653], [0.469, 0.66, 14.082], [0.613, 7.268, 14.128], [2.375, 3.897, 14.36], [4.606, 4.059, 16.06], [6.436, 1.017, 16.089], [3.523, 7.303, 16.129], [3.513, 0.908, 16.175], [7.549, 10.009, 16.241], [6.429, 7.115, 16.233], [7.497, 4.095, 16.236], [4.683, 10.087, 16.458], [0.527, 1.083, 17.971], [0.542, 7.071, 18.052], [2.511, 4.107, 18.003], [2.504, 10.092, 18.135], [5.514, 5.598, 18.73], [5.565, 11.598, 18.819], [5.502, 2.573, 18.716], [5.551, 8.583, 18.875], [3.066, 1.045, 19.099], [3.079, 7.112, 19.148], [7.975, 4.079, 19.133], [7.986, 10.08, 19.208], [3.958, 4.106, 20.809], [3.997, 10.092, 20.92], [7.092, 1.099, 20.814], [7.114, 7.074, 20.933], [1.547, 2.579, 21.14], [1.509, 8.597, 21.312], [1.545, 5.595, 21.244], [1.495, 11.596, 21.25], [4.535, 1.087, 21.886], [4.588, 7.078, 21.984], [6.46, 4.081, 21.889], [6.55, 10.076, 22.079]]}, "structure_relaxed_in_r2scan": {"lattice_angstrom": [[8.019, 0.0, 0.0], [0.0, 12.029, 0.0], [-0.768, 1.068, 39.321]], "species": ["Ge", "Ge", "Y", "Ge", "Y", "Y", "Y", "Ge", "Y", "As", "Y", "Y", "Y", "Y", "Y", "As", "As", "As", "As", "Ga", "Y", "As", "Y", "Ga", "Ga", "Ga", "Ga", "Y", "Ga", "As", "As", "As", "As", "As", "As", "Ga", "Ga", "Ga", "Ga", "Ga", "Ga", "As", "As", "As", "As", "As", "As", "Ga", "Ga", "Ga", "Ga", "Ga", "Ga", "As", "As", "As", "As", "As", "As", "Ga", "Ga", "Ga", "Ga", "Ga", "Ga", "As", "As", "As", "As", "As", "As", "Ga", "Ga", "Ga", "Ga", "Ga", "Ga", "As", "As", "As", "As", "As", "As", "Ga", "Ga", "Ga", "Ga", "Ga", "Ga", "As", "As", "As", "As", "As", "As", "Ga", "Ga", "Ga", "Ga", "Ga", "Ga", "As", "As", "As", "As", "As", "As", "Ga", "Ga", "Ga", "Ga", "Ga", "Y", "Y", "Y", "As", "Y", "Ga", "As", "As", "As", "As", "Y", "Y", "As", "Y", "Y", "Y", "Y", "Ge", "Ge", "Y", "Y", "Y", "Ge", "Y", "Ge", "Y", "Y", "Y", "Y", "Y", "Y", "Y", "Y", "Ge", "Ge", "Ge", "Ge", "Ge", "Ge", "Ge", "Ge", "Y", "Y", "Y", "Y", "Y", "Y", "Y", "Y"], "cartesian_positions_angstrom": [[1.39, 2.931, -15.831], [3.153, 0.066, -15.648], [0.249, 0.06, -15.561], [3.284, 6.111, -15.565], [4.349, 9.078, -15.525], [0.352, 5.848, -15.292], [4.194, 3.099, -15.252], [1.316, 9.044, -15.22], [5.338, 0.25, -13.762], [2.551, 4.826, -13.406], [5.354, 6.053, -13.367], [0.677, 2.743, -13.087], [2.385, 11.018, -13.006], [7.36, 9.266, -12.914], [2.35, 7.55, -12.816], [5.855, 3.201, -12.867], [4.642, 9.369, -12.84], [7.881, 0.043, -12.647], [7.853, 6.585, -11.62], [3.783, 1.147, -11.438], [3.808, 4.008, -10.972], [4.064, 6.831, -10.75], [6.588, 1.641, -10.486], [1.372, 9.877, -10.266], [1.594, 2.001, -10.266], [1.775, 6.188, -9.829], [6.232, 6.146, -9.743], [4.236, 9.764, -10.057], [6.976, 9.857, -9.979], [1.925, 11.982, -8.769], [6.029, 3.919, -8.686], [1.961, 4.0, -8.613], [6.003, 11.807, -8.519], [1.934, 8.165, -8.424], [6.135, 8.08, -8.308], [4.024, 4.04, -7.188], [0.015, 11.995, -7.15], [3.93, 12.014, -7.199], [7.978, 3.998, -7.135], [4.014, 8.021, -7.033], [0.052, 8.083, -6.882], [4.0, 2.008, -5.749], [4.012, 5.991, -5.681], [3.987, 10.057, -5.669], [8.021, 1.992, -5.71], [8.027, 5.978, -5.656], [8.033, 10.101, -5.591], [6.015, 10.024, -4.253], [6.015, 2.005, -4.253], [6.015, 6.015, -4.253], [2.005, 10.024, -4.253], [2.005, 2.005, -4.253], [2.005, 6.015, -4.253], [6.015, 0.0, -2.835], [6.015, 4.01, -2.835], [6.015, 8.019, -2.835], [2.005, 12.029, -2.835], [2.005, 4.01, -2.835], [2.005, 8.019, -2.835], [0.0, 8.019, -1.418], [0.0, 0.0, -1.418], [0.0, 4.01, -1.418], [4.01, 8.019, -1.418], [4.01, 0.0, -1.418], [4.01, 4.01, -1.418], [0.0, 10.024, 0.0], [0.0, 2.005, 0.0], [0.0, 6.015, 0.0], [4.01, 10.024, 0.0], [4.01, 2.005, 0.0], [4.01, 6.015, 0.0], [2.005, 6.015, 1.418], [2.005, 10.024, 1.418], [2.005, 2.005, 1.418], [6.015, 6.015, 1.418], [6.015, 10.024, 1.418], [6.015, 2.005, 1.418], [2.005, 8.019, 2.835], [2.005, 12.029, 2.835], [2.005, 4.01, 2.835], [6.015, 8.019, 2.835], [6.015, 12.029, 2.835], [6.015, 4.01, 2.835], [4.01, 4.01, 4.253], [4.01, 8.019, 4.253], [4.01, 0.0, 4.253], [8.019, 4.01, 4.253], [8.019, 8.019, 4.253], [8.019, 0.0, 4.253], [3.914, 6.016, 5.712], [3.965, 10.021, 5.662], [4.066, 2.009, 5.669], [7.998, 6.03, 5.724], [8.042, 10.016, 5.648], [8.082, 2.009, 5.611], [6.126, 1.94, 7.028], [6.006, 9.979, 6.99], [2.037, 2.067, 7.046], [1.941, 6.117, 7.264], [5.932, 6.011, 7.074], [1.987, 10.077, 7.145], [6.225, 3.958, 8.398], [6.11, 11.939, 8.402], [5.945, 8.025, 8.433], [2.007, 0.102, 8.51], [2.126, 3.988, 8.652], [1.806, 8.226, 8.836], [4.482, 2.982, 9.695], [4.22, -0.091, 9.945], [7.994, 11.614, 9.991], [4.157, 8.909, 9.869], [7.967, 3.963, 10.119], [7.396, 8.624, 10.709], [2.506, 6.222, 10.803], [2.3, 1.867, 10.96], [7.568, 1.665, 11.453], [2.263, 10.259, 11.675], [7.751, 5.932, 11.643], [3.918, 4.13, 11.966], [3.284, 7.933, 13.19], [7.796, 9.975, 13.284], [3.18, 0.556, 13.368], [5.542, 2.358, 13.442], [5.365, 5.957, 13.582], [7.752, 4.395, 13.555], [5.007, 10.27, 13.779], [0.474, 0.684, 14.18], [0.579, 7.273, 14.155], [2.404, 3.92, 14.377], [4.63, 4.041, 16.052], [6.386, 1.004, 16.096], [3.489, 7.361, 16.144], [3.47, 0.872, 16.186], [7.616, 9.993, 16.253], [6.41, 7.108, 16.239], [7.52, 4.094, 16.235], [4.736, 10.09, 16.537], [0.49, 1.072, 17.994], [0.512, 7.06, 18.082], [2.529, 4.103, 18.021], [2.524, 10.094, 18.159], [5.47, 5.58, 18.701], [5.579, 11.597, 18.844], [5.481, 2.58, 18.722], [5.58, 8.581, 18.896], [3.055, 1.022, 19.107], [3.077, 7.134, 19.141], [7.964, 4.092, 19.134], [7.992, 10.081, 19.226], [3.968, 4.09, 20.822], [3.98, 10.086, 20.918], [7.086, 1.11, 20.832], [7.103, 7.024, 20.962], [1.55, 2.58, 21.142], [1.446, 8.592, 21.349], [1.575, 5.596, 21.255], [1.461, 11.581, 21.286], [4.507, 1.1, 21.887], [4.551, 7.085, 21.934], [6.45, 4.054, 21.942], [6.542, 10.071, 22.12]]}}], "notes_on_the_results": {"notes": ["in cell 1 the two interfaces together are rich in the semiconductor's anions, as the search could choose among a face's endings and add atoms; a real contact with fewer to draw on could have another barrier", "in its cell the two crystals have mixed, so the interface isn't abrupt: the barrier there is that of the mixed layer found, and not of the contact's own crystal and face, and the interface energy includes the heat of that reaction, as far as this thin cell and short search let it go", "the search could add or remove atoms at the chemical potentials given, as if from a reservoir, and the interface energy includes what that gained; had the two crystals been their only source, with pure elements left over, the same cells would give 0.57 J/m², or less if those elements reacted in turn", "the calculated gap is 0.2 to 0.4 eV narrower than the measured one"]}, "run_times": ["structure search with the learned potential PET-MAD (161 atoms): 767 s on 16 vCPUs (AMD EPYC).", "r²SCAN relaxation in our DFT code (161 atoms): 308 s on 16 vCPUs (AMD EPYC).", "r²SCAN single point in our DFT code (161 atoms): 269 s on 60 vCPUs (AMD EPYC)."]}